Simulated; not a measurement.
{"title": "On fluorinated monoclinic ZrO₂(-111), with 18.0 F per nm², one Zr atom takes 4 HCOO in exchange for the surface's halide", "sort": "ligand exchange", "process": "A model of a step in thermal atomic layer etching. Materials and reagents are varied systematically, so this pair needn't be a known or workable etch.", "surface": "fluorinated monoclinic ZrO₂(-111), with 18.0 F per nm². The reacting atom is one of the top Zr atoms, chosen for its bonds to F. As prepared it has 5 F and 3 O as neighbours, of which 1 F is terminal. But the starting surface here is a rebuilt form that a search found, 0.85 eV below the prepared one in r²SCAN+rVV10, in which the Zr atom has already come out onto the surface, 6.4 Å from its site, and has 6 F as neighbours. An O and an F have also traded sites 8 Å from that atom, which gives 0.2 eV of that gain.", "notation": "Each energy is that of its equation's right side less the left, so it's negative where energy is released. What isn't in square brackets is a gas.", "series": [{"series": "On fluorides and fluorinated surfaces, a metal atom takes 4 HCOO in exchange for the surface's halide", "what_changes": "the surface", "here": "fluorinated monoclinic ZrO₂(-111), with 18.0 F per nm²"}, {"series": "On fluorinated monoclinic ZrO₂(-111), with 18.0 F per nm², one Zr atom takes 4 of an anionic ligand in exchange for the surface's halide", "what_changes": "the ligand", "here": "HCOO"}, {"series": "On fluorinated monoclinic ZrO₂(-111), with 18.0 F per nm², one Zr atom takes one HCOO after another", "what_changes": "their number", "here": 4}, {"series": "On fluorides and fluorinated surfaces, a metal atom takes as many HCOO as its valence", "what_changes": "the surface", "here": "fluorinated monoclinic ZrO₂(-111), with 18.0 F per nm²"}], "method": {"slab": "The slab was cut from the bulk crystal, with 3 trilayers, of which the lowest is held. Some of the top layer's O were each exchanged for two F, at places that were sought with the learned potential PET-MAD and ranked in r²SCAN+rVV10. That layer is an oxyfluoride, with about a quarter of the F below the surface. Its back has the same ending, which is held too. For this record DFT relaxed all but the 48 held atoms of the slab's 132 (Zr₃₆O₄₈F₄₈), in a periodic cell of 11.97 by 12.18 Å at 114° (1.33 nm²) that is 30 Å high.", "dft": "Plane-wave PAW DFT in our DFT code, with a cutoff of 570 eV (around which the plane waves fade out), the Γ point alone, Gaussian smearing of 0.02 eV and a dipole correction. Each gas is one molecule in a box, at the same cutoff. Structures were converged on r²SCAN+rVV10's own forces, to 0.03 eV/Å unless a doubt says otherwise, by our optimiser, in which a learned potential only chooses the next point. Each energy is then a single point with a search for lower electronic states, magnetic ones included. The values in HSE06-D3(BJ), rev-vdW-DF2, RPBE and ωB97M-V are such single points on r²SCAN+rVV10's structures, and not those methods' own minima or saddles. RPBE has no dispersion term, so can put a state that dispersion binds, as it does a large adsorbed molecule, far too high.", "search": "Each changed surface was searched with the potential PET-MAD-S 1.6, learned from r²SCAN without spin, with D3(BJ) added, in 432 to 768 relaxations from random starts, short hot dynamics, ligands placed anew and hops of anions. Only forms in which every ligand is whole and bonded to the reacting atom, and no other metal atom has moved by over 1.6 Å, were counted. Those counts include a deeper search, from new starts and with more moves of anions, for the starting surface, the surface with 3 HCOO on its Zr atom and 3 F fewer, the surface with 4 HCOO on its Zr atom and 4 F fewer and the surface without its Zr atom and 4 F. The prepared surface stays the start unless DFT puts another form over 0.1 eV lower. For the surface with 3 HCOO on its Zr atom and 3 F fewer, DFT also relaxed a form that was found from another start, or on the matching slab of Hf. For the surface with 4 HCOO on its Zr atom and 4 F fewer, DFT also relaxed a form that was found from another start, or on the matching slab of Hf. A further search began from a form of the state before that DFT had relaxed. The vacancy was also searched without the limit on moves, which found nothing over 0.1 eV below the given form. More starts were then made from these states' forms and their relatives' (with other ligands, or more or fewer, on this slab or a like one), and most were first relaxed and ranked with a second learned potential. Such a start led DFT to the given form of [the starting surface] and [the surface without its Zr atom and 4 F]. This record's counts and times leave out that ranking, and the starts that weren't kept. Molecules' shapes and spins were searched with the learned potential OrbMol-v2. DFT relaxed the lowest one or few of each, and its own lowest is given. A lower form may exist."}, "known_errors": ["This sort missed our check against the temperatures at which chlorosilanes and TiCl₄ begin to etch fluoride powders, which tests only an order. Over 17 cases, the energy of an atom's whole removal from one flat face in r²SCAN+rVV10 put 28 of 38 like pairs (74%) in the measured order, where the mark was 75% and chance gives 50%. Those cases rest on seven slabs, and no other ligand or sort of surface was tested.", "A search with twice the effort and another seed led DFT to a form of one of the changed surfaces over 0.1 eV lower in 11 of 46 repeated cases (by up to 1.33 eV). Those repeats were made without any deeper search. On halides, slabs with 1.5 to 2.1 times the atoms changed 12 cases' energies by 0.076 eV on average (2.1% of their mean size), and by at most 0.22. VASP, on the same structures and where it found the same total moments, changed 26 cases' energies by 0.035 eV on average (1.3% of their mean size), and by at most 0.18. A finer k-mesh changed 24 cases' energies by 0.007 eV on average (0.2% of their mean size), and by at most 0.08.", "With two or more ligands on the atom, one search alone can miss a far lower form. ", "Molecules and crystals passed our check of the changes between like cases, against measured or tabulated enthalpies, which include the vibrations that these energies lack. r²SCAN+rVV10's mean errors, with their shares of the enthalpies' mean size, were 0.17 eV (5%) for 19 sublimations of halides, 0.10 eV (9%) for 13 gaseous dimers and adducts, 0.31 eV (33%) for 9 gas reactions that each exchange two to four F for Cl (half of it from InF₃ alone) and 0.33 eV (35%) for 4 reactions that form gaseous acetylacetonates. In the first two groups its values mostly lie above the enthalpies. On r²SCAN+rVV10's structures the four shares were 4, 8, 50 and 52% in HSE06-D3(BJ); 11, 10, 39 and 46% in rev-vdW-DF2; 43, 42, 41 and 53% in RPBE; 4, 5, 35 and 24% in ωB97M-V.", "Energies are electronic ones, extrapolated to no smearing, with no zero-point, thermal or entropy terms and no spin–orbit coupling. They hold for this slab and coverage, and the slab's size wasn't varied for this case.", "These are differences between minima. No barrier was calculated, nor any decomposition of the ligands, and each gas is the one written molecule, though some would condense or form larger ones."], "doubts": ["Some of these results are doubtful; see the notes after them."], "values": [{"quantity": "energy to take up the last ligand from its acid", "definition": "[the surface with 3 HCOO on its Zr atom and 3 F fewer] + HCOOH → [the surface with 4 HCOO on its Zr atom and 4 F fewer] + HF", "eV": {"r²SCAN+rVV10": -0.3, "HSE06-D3(BJ)": -0.3, "rev-vdW-DF2": -0.18, "RPBE": 0.42, "ωB97M-V": -0.36}, "agreement": "The 4 methods with dispersion agree on the sign, and span 0.18 eV, or 60% of r²SCAN+rVV10's value. RPBE, without dispersion, has the opposite sign to r²SCAN+rVV10."}, {"quantity": "energy for the atom to leave with its ligands", "definition": "[the surface with 4 HCOO on its Zr atom and 4 F fewer] → [the surface without its Zr atom and 4 F] + Zr(HCOO)₄", "eV": {"r²SCAN+rVV10": 4.53, "HSE06-D3(BJ)": 4.49, "rev-vdW-DF2": 3.7, "RPBE": 0.52, "ωB97M-V": 4.83}, "agreement": "The 4 methods with dispersion agree on the sign, and span 1.13 eV, or 25% of r²SCAN+rVV10's value. RPBE, without dispersion, has the same sign as r²SCAN+rVV10."}, {"quantity": "energy for the atom to leave as its plain halide", "definition": "[the starting surface] → [the surface without its Zr atom and 4 F] + ZrF₄", "eV": {"r²SCAN+rVV10": 2.66, "HSE06-D3(BJ)": 2.46, "rev-vdW-DF2": 2.09, "RPBE": 0.89, "ωB97M-V": 2.71}, "agreement": "The 4 methods with dispersion agree on the sign, and span 0.62 eV, or 23% of r²SCAN+rVV10's value. RPBE, without dispersion, has the same sign as r²SCAN+rVV10."}, {"quantity": "energy of the whole removal from this site", "definition": "[the starting surface] + 4 HCOOH → [the surface without its Zr atom and 4 F] + Zr(HCOO)₄ + 4 HF", "eV": {"r²SCAN+rVV10": 3.39, "HSE06-D3(BJ)": 3.35, "rev-vdW-DF2": 3.14, "RPBE": 2.74, "ωB97M-V": 3.39}, "agreement": "The 4 methods with dispersion agree on the sign, and span 0.25 eV, or 7% of r²SCAN+rVV10's value. RPBE, without dispersion, has the same sign as r²SCAN+rVV10."}], "notes": ["With 3 HCOO, 1 of the surface's own O has changed site. That state's energy includes this, on which the methods can differ much.", "With 3 HCOO, the Zr atom has moved 5.7 Å from its place in the rebuilt surface.", "With 4 HCOO, 1 of the surface's own O has changed site. That state's energy includes this, on which the methods can differ much.", "With 4 HCOO, the Zr atom has moved 5.7 Å from its place in the rebuilt surface."], "states": {"about": "All of these are r²SCAN+rVV10's, unless a key names another method. An atom's number is its place in the cell, and a bonded neighbour is any atom within about 1.3 times the sum of the covalent radii. A slab's gap and edges are those of the whole thin slab at its k-points, surface states and underside included, so they aren't the material's own. Where a molecule has no bound empty level, its LUMO is a state of its box. The dipole is the whole cell's, and is positive where its positive end is on top. Numbers differ from state to state. Positions are those of the reacting atom, its ligands and their bonded neighbours, or of the atoms around a vacancy, with the vacuum along +z.", "each": [{"state": "the starting surface", "formula": "Zr₃₆O₄₈F₄₈", "other_starts_relaxed_by_dft_lie_higher_by_eV": [0.19, 0.33, 0.33, 0.37, 0.37, 0.43, 0.43, 0.85], "bonded_neighbours_Å": {"Zr112": "F128 1.89, F131 1.89, F95 1.90, F124 2.22, F130 2.22, F127 2.24"}, "bonds_that_tie_it_to_the_surface_Å": {"Zr112": [2.22, 2.22, 2.24]}, "bader_charges_e": {"Zr112": 2.82}, "gap_eV": {"r²SCAN+rVV10": 4.6, "HSE06-D3(BJ)": 5.74}, "band_edges_from_the_vacuum_eV": {"r²SCAN+rVV10": {"highest_filled": -9.79, "lowest_empty": -5.18}, "HSE06-D3(BJ)": {"highest_filled": -10.65, "lowest_empty": -4.91}}, "dipole_e_Å": -0.2, "positions_Å": "F95 0.27 -3.77 18.82; Zr112 -0.48 -2.16 18.16; F124 -1.20 -0.70 16.65; F127 0.88 -2.41 16.40; F128 -1.99 -1.82 19.26; F130 -1.85 -3.40 16.92; F131 0.73 -0.84 18.77"}, {"state": "the surface with 3 HCOO on its Zr atom and 3 F fewer", "formula": "Zr₃₆C₃H₃O₅₄F₄₅", "other_starts_relaxed_by_dft_lie_higher_by_eV": [0.26, 0.26, 0.4, 0.42, 0.44, 1.79, 1.8, 1.99, 1.99], "bonded_neighbours_Å": {"Zr111": "F101 1.91, F120 2.08, F117 2.12, O132 2.07, O136 2.08, O140 2.09"}, "bonds_that_tie_it_to_the_surface_Å": {"Zr111": [2.08, 2.12]}, "ligands'_bonds_to_metal_atoms_Å": ["HCOO: O130–Zr103 2.19, O132–Zr111 2.07", "HCOO: O134–Zr102 2.17, O136–Zr111 2.08", "HCOO: O138–Zr104 2.19, O140–Zr111 2.09"], "rise_from_its_starting_place_Å": -0.39, "bader_charges_e": {"Zr111": 2.83, "O130": -1.27, "O132": -1.27, "O134": -1.27, "O136": -1.27, "O138": -1.26, "O140": -1.26, "sum over the ligands": -1.99}, "gap_eV": {"r²SCAN+rVV10": 4.55, "HSE06-D3(BJ)": 5.7}, "dipole_e_Å": 0.95}, {"state": "the surface with 4 HCOO on its Zr atom and 4 F fewer", "formula": "Zr₃₆C₄H₄O₅₆F₄₄", "other_starts_relaxed_by_dft_lie_higher_by_eV": [0.39, 0.39, 0.45, 0.63, 0.72, 0.88, 2.08, 2.1, 2.13, 2.15], "bonded_neighbours_Å": {"Zr111": "F100 1.90, F116 2.12, F125 2.21, O129 2.12, O137 2.15, O143 2.16, O133 2.20"}, "bonds_that_tie_it_to_the_surface_Å": {"Zr111": [2.12, 2.21]}, "ligands'_bonds_to_metal_atoms_Å": ["HCOO: O129–Zr111 2.12, O131–Zr103 2.18", "HCOO: O133–Zr111 2.20, O135–Zr102 2.09", "HCOO: O137–Zr111 2.15, O139–Zr104 2.13", "HCOO: O141–Zr106 2.17, O143–Zr111 2.16"], "rise_from_its_starting_place_Å": -0.42, "bader_charges_e": {"Zr111": 2.85, "O129": -1.27, "O131": -1.27, "O133": -1.25, "O135": -1.28, "O137": -1.26, "O139": -1.29, "O141": -1.27, "O143": -1.27, "sum over the ligands": -2.73}, "gap_eV": {"r²SCAN+rVV10": 4.53, "HSE06-D3(BJ)": 5.68}, "band_edges_from_the_vacuum_eV": {"r²SCAN+rVV10": {"highest_filled": -8.27, "lowest_empty": -3.74}, "HSE06-D3(BJ)": {"highest_filled": -9.1, "lowest_empty": -3.42}}, "dipole_e_Å": 0.85, "positions_Å": "F100 0.01 3.33 19.56; Zr102 -1.83 -0.19 14.75; Zr103 4.61 3.34 14.74; Zr104 -1.28 7.03 14.72; Zr106 -4.32 2.01 14.68; Zr111 0.51 3.41 17.74; F116 0.74 2.44 15.87; F125 1.70 4.72 16.40; O129 2.54 2.95 18.14; C130 3.79 3.01 17.96; O131 4.38 3.34 16.91; H132 4.42 2.75 18.83; O133 0.19 1.26 18.06; C134 -0.16 0.16 17.62; O135 -0.95 -0.02 16.64; H136 0.21 -0.75 18.11; O137 0.08 5.47 18.18; C138 0.02 6.65 17.77; O139 -0.48 7.03 16.69; H140 0.43 7.43 18.43; O141 -3.65 3.19 16.38; C142 -2.72 3.36 17.21; O143 -1.49 3.35 16.93; H144 -3.02 3.54 18.25"}, {"state": "HCOOH", "formula": "CH₂O₂", "bonded_neighbours_Å": {"H1": "O2 0.97"}, "bader_charges_e": {"H1": 0.59, "O4": -1.21}}, {"state": "HF", "formula": "HF", "bonded_neighbours_Å": {"H1": "F2 0.92"}, "bader_charges_e": {"H1": 0.72, "F2": -0.72}}, {"state": "the surface without its Zr atom and 4 F", "formula": "Zr₃₅O₄₈F₄₄", "other_starts_relaxed_by_dft_lie_higher_by_eV": [0.06, 0.09, 0.1, 0.12, 0.15, 1.17, 1.21, 1.3, 1.33, 1.37], "bonded_neighbours_Å": {"F123": "Zr105 1.89", "F126": "Zr111 1.89", "F121": "Zr102 1.89", "Zr105": "F123 1.89, F99 2.23, O92 2.12, O109 2.15, O89 2.19, O86 2.23, O79 2.25", "F124": "Zr106 1.90", "Zr112": "F127 1.88, F117 2.12, F100 2.24, F114 2.41, O85 2.06, O109 2.15, O89 2.16", "Zr106": "F124 1.90, F119 2.19, O88 2.11, O108 2.13, O85 2.16, O91 2.25, O80 2.30"}, "gap_eV": {"r²SCAN+rVV10": 4.55, "HSE06-D3(BJ)": 5.69}, "dipole_e_Å": 0.01, "positions_Å": "Zr105 8.45 9.46 14.56; Zr106 14.61 13.20 14.60; Zr112 11.37 10.92 15.24; F121 5.50 10.90 16.69; F123 8.24 9.57 16.44; F124 14.81 12.93 16.47; F126 4.81 7.33 17.01"}, {"state": "Zr(HCOO)₄", "formula": "ZrC₄H₄O₈", "bonded_neighbours_Å": {"Zr1": "8 O at 2.21 to 2.22, C7 2.56, C11 2.56, C15 2.56, C3 2.56"}, "bader_charges_e": {"Zr1": 2.71, "O2": -1.24, "O4": -1.22, "O6": -1.24, "O8": -1.22, "O10": -1.24, "O12": -1.22, "O14": -1.22, "O16": -1.24}, "homo_lumo_gap_eV": {"r²SCAN+rVV10": 4.75, "HSE06-D3(BJ)": 6.11}, "positions_Å": "Zr1 9.51 9.27 9.79; O2 10.41 10.10 11.64; C3 11.04 10.97 10.95; O4 10.91 10.99 9.70; H5 11.69 11.69 11.45; O6 8.33 8.04 8.38; C7 8.77 8.72 7.40; O8 9.58 9.67 7.61; H9 8.45 8.48 6.38; O10 11.33 8.09 9.38; C11 10.94 7.19 10.19; O12 9.85 7.33 10.80; H13 11.56 6.30 10.36; O14 7.69 9.11 11.05; C15 7.28 10.22 10.62; O16 7.96 10.86 9.77; H17 6.32 10.62 10.97"}, {"state": "ZrF₄", "formula": "ZrF₄", "bonded_neighbours_Å": {"Zr1": "F5 1.90, F3 1.90, F2 1.90, F4 1.90"}, "bader_charges_e": {"Zr1": 2.75, "F5": -0.69}}]}, "notes_on_the_results": {"doubts": ["In the surface with 3 HCOO on its Zr atom and 3 F fewer, 3 atoms that lay over 6 Å from the site have moved by over 0.9 Å, so its energy includes a wider rearrangement, and may depend on the cell.", "In the surface with 4 HCOO on its Zr atom and 4 F fewer, 5 atoms that lay over 6 Å from the site have moved by over 0.9 Å, so its energy includes a wider rearrangement, and may depend on the cell."]}, "run_times": ["r²SCAN+rVV10 relaxation in our DFT code, with the learned potential PET-MAD choosing the steps, 69 runs (127 to 144 atoms): 41 to 295 s each on 16 vCPUs (AMD EPYC, AMD EPYC 9755, Intel Xeon).", "r²SCAN+rVV10 single point in our DFT code, with a search for lower electronic states, 69 runs (127 to 144 atoms): 79 to 461 s each on 16 vCPUs (AMD EPYC, AMD EPYC 9755, Intel Xeon, Intel Xeon Platinum 8488C).", "search for low forms with the learned potential PET-MAD and D3(BJ), 18 runs (127 to 144 atoms): 825 to 6,893 s each on 16 vCPUs (AMD EPYC, Intel Xeon).", "search for low forms with the learned potential PET-MAD and D3(BJ), 2 runs (132 atoms): 2,909 to 4,368 s each on 32 vCPUs (AMD EPYC, Intel Xeon).", "rev-vdW-DF2 single point in our DFT code, with a search for lower electronic states, 5 runs (127 to 144 atoms): 73 to 159 s each on 16 vCPUs (AMD EPYC, AMD EPYC 9755, Intel Xeon 6975P-C).", "RPBE single point in our DFT code, with a search for lower electronic states, 5 runs (127 to 144 atoms): 48 to 99 s each on 16 vCPUs (AMD EPYC, AMD EPYC 9755, Intel Xeon 6975P-C).", "HSE06-D3(BJ) single point in our DFT code, with a search for lower electronic states, 5 runs (127 to 144 atoms): 18 to 24 s each on one H100.", "ωB97M-V single point in our DFT code, with a search for lower electronic states, 5 runs (127 to 144 atoms): 46 to 78 s each on one H100.", "search for a molecule's low forms with the learned potential OrbMol-v2, 4 runs (2 to 17 atoms): 11 to 78 s each on 8 vCPUs (AMD EPYC, Intel Xeon).", "r²SCAN+rVV10 relaxation of a molecule in our DFT code, with the learned potential OrbMol-v2 choosing the steps, 4 runs (2 to 17 atoms): 12 to 28 s each on 16 vCPUs (AMD EPYC).", "r²SCAN+rVV10 single point of a molecule in our DFT code, with a search for lower electronic states, 3 runs (2 to 5 atoms): 32 to 44 s each on 8 vCPUs (AMD EPYC).", "rev-vdW-DF2 single point of a molecule in our DFT code, with a search for lower electronic states, 3 runs (2 to 5 atoms): 18 to 21 s each on 8 vCPUs (AMD EPYC).", "RPBE single point of a molecule in our DFT code, with a search for lower electronic states, 3 runs (2 to 5 atoms): 9 to 13 s each on 8 vCPUs (AMD EPYC).", "HSE06-D3(BJ) single point of a molecule in our DFT code, with a search for lower electronic states, 2 runs (2 to 5 atoms): 19 to 28 s each on 8 vCPUs (AMD EPYC).", "ωB97M-V single point of a molecule in our DFT code, with a search for lower electronic states, 2 runs (2 to 5 atoms): 66 to 72 s each on 8 vCPUs (AMD EPYC).", "r²SCAN+rVV10 single point of a molecule in our DFT code, with a search for lower electronic states (17 atoms): 41 s on 16 vCPUs (AMD EPYC).", "rev-vdW-DF2 single point of a molecule in our DFT code, with a search for lower electronic states (17 atoms): 23 s on 16 vCPUs (AMD EPYC).", "RPBE single point of a molecule in our DFT code, with a search for lower electronic states (17 atoms): 14 s on 16 vCPUs (AMD EPYC).", "HSE06-D3(BJ) single point of a molecule in our DFT code, with a search for lower electronic states, 2 runs (5 to 17 atoms): 12 to 13 s each on one H200.", "ωB97M-V single point of a molecule in our DFT code, with a search for lower electronic states (17 atoms): 59 s on one H100.", "ωB97M-V single point of a molecule in our DFT code, with a search for lower electronic states (5 atoms): 14 s on one H200."]}